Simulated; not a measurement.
{"formula": "Ba4Mg", "space_group": "Cmme", "property": "Bader charges", "method": {"name": "r²SCAN, with Bader's analysis of the density", "program": "our DFT code", "known_error": "In our tests on over 100 crystals, our DFT code's and VASP's mean charges of an element differed by 0.01 e in the median, and by about 0.3 e at most, in perchlorates, where our DFT code's match a calculation with all the electrons."}, "notes": ["Sites are numbered by element in the order of the structure's list, and are given only where an element's atoms differ by 0.05 e or more.", "A Bader charge is not an oxidation state: in a salt it's usually smaller, and in an alloy it also counts how the atoms share the space.", "Our own script averages the atoms' charges, and gives any maximum of the density on a bond between two like atoms of a non-metal or metalloid to those atoms.", "Electrons between the atoms, as in an electride, count as an atom's unless the density has a maximum there."], "caution": "The crystal's structure or ground state is in some doubt; see the notes after the results.", "structure": {"cell": {"a": 6.192, "b": 15.451, "c": 11.871}, "sites": [["Ba", "8m", 0, 0.1143, 0.1391], ["Ba", "8m", 0, 0.1185, 0.617], ["Mg", "4g", 0, 0.25, 0.8881]], "relaxed_in": "r²SCAN", "starting_structure": "a calculated one from the Alexandria database"}, "values": {"mean_charges_e": {"Ba": 0.37, "Mg": -1.49}, "charges_of_unlike_sites_e": {"Ba1": 0.62, "Ba2": 0.12}, "mean_basin_volumes_Å3": {"Ba": 55.9, "Mg": 60.4}}, "ground_state": {"method": "r²SCAN", "program": "our DFT code", "energy_above_hull_meV_per_atom": 80, "magnetic_order": "none", "kind_of_order_is_decided_in_this_method": false}, "notes_on_the_results": {"notes": ["The remaining notes are on the crystal's structure and ground state.", "Another structure of this formula, one from Alexandria in space group I4/mmm, lies 50 meV per atom below the crystal.", "A rougher run with a net moment of 1 μB held in the primitive cell lay 6.1 meV per atom lower, so a state with moments probably lies lower."]}, "run_times": {"this_property": ["Our DFT code, r²SCAN single point with Bader charges (10 atoms, 192 k-points): 13 s on 16 vCPUs (Intel Xeon)."]}}